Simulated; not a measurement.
{"formula": "InTi3N2", "space_group": "P6_3/mmc", "property": "Bader charges", "method": {"name": "r²SCAN, with Bader's analysis of the density", "program": "our DFT code", "known_error": "In our tests on over 100 crystals, our DFT code's and VASP's mean charges of an element differed by 0.01 e in the median, and by about 0.3 e at most, in perchlorates, where our DFT code's match a calculation with all the electrons."}, "notes": ["Sites are numbered by element in the order of the structure's list, and are given only where an element's atoms differ by 0.05 e or more.", "A Bader charge is not an oxidation state: in a salt it's usually smaller, and in an alloy it also counts how the atoms share the space.", "Our own script averages the atoms' charges, and gives any maximum of the density on a bond between two like atoms of a non-metal or metalloid to those atoms.", "Electrons between the atoms, as in an electride, count as an atom's unless the density has a maximum there."], "structure": {"cell": {"a": 3.054, "c": 18.824}, "sites": [["In", "2b", 0, 0, 0.25], ["Ti", "2a", 0, 0, 0], ["Ti", "4f", "1/3", "2/3", 0.1225], ["N", "4f", "1/3", "2/3", 0.5659]], "relaxed_in": "r²SCAN", "starting_structure": "a calculated one from the Open Quantum Materials Database"}, "values": {"mean_charges_e": {"In": -0.85, "Ti": 1.54, "N": -1.88}, "charges_of_unlike_sites_e": {"Ti1": 1.73, "Ti2": 1.44}, "mean_basin_volumes_Å3": {"In": 24.4, "Ti": 9.5, "N": 11.6}}, "ground_state": {"method": "r²SCAN", "program": "our DFT code", "energy_above_hull_meV_per_atom": 19, "magnetic_order": "none"}, "run_times": {"this_property": ["Our DFT code, r²SCAN single point with Bader charges (12 atoms, 768 k-points): 19 s on 4 vCPUs (AMD EPYC)."]}}